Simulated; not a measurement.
{"formula": "CaZn1.2Ni3.8", "space_group": "P6/mmm", "property": "random alloy", "of": {"alloy": "Ca(Zn1-xNix)5", "x": 0.76}, "method": {"name": "r²SCAN on a special quasirandom cell of 60 atoms, at 0 K and without the entropy of mixing", "program": "The DFT code, and icet 4.0 for the arrangement", "known_error": "We have no test on such alloys, and in our tests on eight alloys of two metals, the mixing energy missed the measured or fitted one by 17 meV per atom on average, and by 48 in Cu–Au."}, "notes": ["In our tests on metals, r²SCAN made strong magnets' moments 14% too large on average, and gave moments to many that have no magnetic order, which can also shift a mixing energy.", "The distances are means over each shared site's 6 or 8 nearest atoms.", "Zn is spread evenly over 2 kinds of site, though real atoms may prefer one.", "The formation energy is relative to fcc Ca, ferromagnetic fcc Ni and hcp Zn."], "structure": {"cell": {"a": 4.96, "c": 3.943}, "sites": [["Ca", "1a", 0, 0, 0], [{"Zn": 0.24, "Ni": 0.76}, "2c", "1/3", "2/3", 0], [{"Zn": 0.24, "Ni": 0.76}, "3g", 0.5, 0, 0.5]], "relaxed_in": "r²SCAN", "starting_structure": "one between the relaxed CaZn5 and CaNi5, both begun in the structure of CaZn5, which is a calculated one from the Materials Project"}, "values": {"mixing_energy_meV_per_atom": -50.0, "interaction_parameter_eV_per_shared_site": -0.329, "formation_energy_eV_per_atom": -0.173, "net_spin_moment_μB_per_atom": 0.16, "mean_sizes_of_spin_moments_in_atomic_spheres_μB": {"Ni": 0.31}, "density_g_per_cm3": 6.75, "volume_Å3_per_atom": 14.0, "volume_above_vegards_law_percent": -1.4, "mean_nearest_neighbour_distances_Å": {"Zn–Zn": 2.55, "Zn–Ni": 2.46, "Ni–Ni": 2.44}}, "ground_state": {"method": "r²SCAN", "program": "dft", "energy_above_hull_meV_per_atom": 10}, "notes_on_the_results": {"notes": ["Among measured and predicted phases the hull is of CaNi4Zn (P-6m2) and CaNi3Zn2 (P6/mmm), and lies 60 meV per atom below the end members in this structure, from which the mixing energy is taken.", "The mixing energy takes the end members on the cell's own k-points, and would be −49.8 meV per atom with them on their usual meshes. In our tests on small cells of metals, the k-points left errors of up to 4 meV per atom in the mixing energy.", "The cell's spins were started in the ferromagnetic order that was found for CaNi5. No other start was tried, so a lower state may exist, and a real alloy's spins may be disordered. The mixing energy is taken from each end member's own lowest state, which for CaZn5 has no moments.", "The structure is the supercell's average, in CaZn5's symmetry, and the atoms lie up to 0.16 Å from its sites. A learned potential took the relaxation's first steps, and DFT finished it."]}, "run_times": {"this_property": ["r²SCAN single point, 5 runs (6 atoms): from 7 s (441 k-points, light settings) to 11 s (441 k-points, spin-polarised, light settings) on 4 vCPUs (AMD EPYC), summing to 44 s.", "r²SCAN relaxation (6 atoms, 441 k-points, 4 steps): 9 s on 4 vCPUs (AMD EPYC).", "r²SCAN single point with band energies (6 atoms, 640 k-points, bands at 192 k-points): 19 s on 4 vCPUs (AMD EPYC).", "The learned potential PET-OMat, first guess at the structure, which DFT may not use (6 atoms): 7 s on 4 vCPUs (Intel Xeon).", "r²SCAN single point, 20 runs: from 6 s (6 atoms, 441 k-points, light settings) to 28 s (12 atoms, 245 k-points, spin-polarised, light settings) on 4 vCPUs (AMD EPYC), summing to 4.4 min.", "r²SCAN single point, 7 runs: from 14 s (12 atoms, 288 k-points, spin-polarised, light settings) to 10 min (60 atoms, 120 k-points, spin-polarised) on 16 vCPUs (AMD EPYC), summing to 12 min.", "r²SCAN relaxation, 4 runs (spin-polarised): from 8 s (6 atoms, 640 k-points, 4 steps) to 7.9 min (60 atoms, 48 k-points, 4 steps) on 16 vCPUs (AMD EPYC), summing to 8.5 min.", "r²SCAN relaxation, 2 runs (6 atoms, spin-polarised): 9 s (252 k-points, 2 steps) and 14 s (175 k-points, 6 steps) on 4 vCPUs (AMD EPYC).", "r²SCAN single point with band energies (6 atoms, 1,300 k-points, bands at 234 k-points, spin-polarised): 9 s on 16 vCPUs (AMD EPYC).", "The learned potential PET-OMat, relaxations of the shaken end members, with the choice of their supercell (60 atoms): 28 s on 4 vCPUs (AMD EPYC).", "icet and the learned potential PET-OMat, search for a special quasirandom structure, and its relaxation to start DFT from (60 atoms): 43 s on 4 vCPUs (AMD EPYC).", "Together these used 6.1 vCPU-hours.", "Its runs, timed or not, include those on its pure end members."]}}